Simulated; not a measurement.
{"formula": "Pt8Zn2Sb", "space_group": "C2/m", "property": "plasma frequency and Fermi velocity", "method": {"name": "r²SCAN", "program": "The DFT code and BoltzTraP2 26.3.1", "known_error": "In our tests on 28 metals, its plasma frequencies missed the measured ones by 13% in the median and were mostly too high, most of all in the magnets Fe and FeSn, at 1.7 and 2.6 times the measured."}, "notes": ["BoltzTraP2 interpolated the bands from 2691 irreducible k-points. The sums over the Fermi surface are at 300 K, without spin–orbit coupling. The plasma frequency is Drude's, unscreened. All electrons are taken to have one mean free path λ, which isn't calculated. Correlations that make electrons heavier are left out."], "structure": {"cell": {"a": 14.131, "b": 4.05, "c": 6.142, "beta": 103.64}, "sites": [["Pt", "4i", 0.0947, 0, 0.4624], ["Pt", "4i", 0.1781, 0, 0.9268], ["Pt", "4i", 0.3434, 0, 0.7737], ["Pt", "4i", 0.457, 0, 0.2679], ["Zn", "4i", 0.2791, 0, 0.3485], ["Sb", "2a", 0, 0, 0]], "relaxed_in": "r²SCAN", "starting_structure": "a calculated one from the Alexandria database"}, "values": {"plasma_frequency_eV": 3.54, "rms_fermi_velocity_1e5_m_per_s": 3.37, "resistivity_times_mean_free_path_1e-16_ohm_m2": 15.1, "lowest_plasma_frequency_eV": 3.27, "highest_plasma_frequency_eV": 3.99, "resistivity_times_mean_free_path_along_best_axis_1e-16_ohm_m2": 12.7, "resistivity_times_mean_free_path_along_worst_axis_1e-16_ohm_m2": 17.3}, "ground_state": {"method": "r²SCAN", "program": "dft", "energy_above_hull_meV_per_atom": 97, "magnetic_order": "none"}, "notes_on_the_results": {"notes": ["The plasma frequency is 3.99 eV at 9° from c, 3.33 along b and 3.27 at 9° from the normal to the bc plane, with a root mean square of 3.54. On their own k-mesh, these sums have 0.66 states per eV and atom at the Fermi level.", "The resistivity times λ is 12.7 × 10⁻¹⁶ Ω m² at 6° from c, 16.2 along b and 17.3 at 6° from the normal to the bc plane, with a harmonic mean of 15.1."]}, "run_times": {"this_property": ["r²SCAN single point with band energies, 9 runs (11 atoms, 280 k-points): from 16 s (bands at 364 k-points) to 52 s (bands at 897 k-points) on 16 vCPUs (Intel Xeon), summing to 4.6 min.", "BoltzTraP2, band interpolation and Boltzmann transport, 4 runs (11 atoms, 7 bands): from 4 s (128 irreducible k-points) to 37 s (2,691 irreducible k-points) on 4 vCPUs (AMD EPYC), summing to 55 s.", "Together these used 78 vCPU-minutes."]}}